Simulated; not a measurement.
{"formula": "Na5OsO4N", "space_group": "Cmcm", "property": "refractive index and optical absorption", "method": {"name": "r²SCAN by independent particles, moved to HSE06's gap, without excitons, local fields, phonons or spin–orbit coupling", "program": "dft", "known_error": "In our tests on 54 crystals with direct gaps over 1.2 eV, it missed the refractive index measured below the gap by 3% on average, while Abbe numbers were about a quarter too high, and absorption near the edge was often only half the measured."}, "notes": ["If p, d or f levels of Os form a band edge, spin–orbit coupling mixes them, which can brighten a weak or forbidden transition, though not one that parity forbids, and can shrink the spread between polarisations.", "The onsets share the error of HSE06's gap. In our tests on 13 compounds of Ru, Rh or Os without moments, to which it gave under 2.3 eV, HSE06's gap was always wider than the measured one, by 0.35 eV on average.", "The remaining notes are on the crystal's structure and ground state.", "The gap in r²SCAN is typically 20 to 30% too narrow, by our tests."], "structure": {"cell": {"a": 9.698, "b": 5.797, "c": 10.642}, "sites": [["Na", "4a", 0, 0, 0], ["Na", "8e", 0.3073, 0, 0], ["Na", "8g", 0.1932, 0.1278, 0.25], ["Os", "4c", 0, 0.6895, 0.25], ["O", "16h", 0.1385, 0.1973, 0.6276], ["N", "4c", 0, 0.399, 0.25]], "relaxed_in": "r²SCAN", "starting_structure": "a guess, made by putting other elements into another crystal's structure, and relaxing or resizing it with learned potentials"}, "values": {"refractive_index_at_long_wavelengths": 1.84, "electronic_permittivity": 3.38, "refractive_index_at_589_nm": 1.9, "refractive_index_at_589_nm_by_polarisation": {"along a": 1.87, "along b": 1.97, "along c": 1.86}, "birefringence_at_long_wavelengths": 0.113, "birefringence_at_589_nm": 0.112, "abbe_number": null, "onset_of_direct_absorption_at_1_per_μm_eV": 2.75, "onset_above_band_gap_eV": 0.25, "onset_of_direct_absorption_at_10_per_μm_eV": 5.16, "direct_absorption_at_589_nm_per_μm": 0, "efficiency_of_an_ideal_solar_cell_0.5_μm_thick_by_direct_absorption_percent": 7.1}, "ground_state": {"method": "r²SCAN", "program": "dft", "energy_above_hull_meV_per_atom": 0, "magnetic_order": "none"}, "notes_on_the_results": {"notes": ["Every transition is moved up by 1.28 eV, which makes the least direct gap 2.59 eV, as in HSE06. The band gap in HSE06 is 2.49 eV, and without phonons nothing is absorbed between the two.", "The transition across r²SCAN's least direct gap, at Γ, is forbidden or nearly so: its Kane energy 2|p|²/m is under 0.01 eV. No transition at that point up to 3.0 eV higher has a mean Kane energy of 1 eV.", "Some polarisation reaches 1 per μm at 2.67 eV, and at 2.85 eV all of them do, a spread of 0.18 eV. By axis, it is first reached at 2.85 eV along a, 2.74 eV along b and 2.67 eV along c.", "Up to 10 eV, the mean ε₂, smoothed by 0.1 eV, has 5 peaks, of which the lowest in energy and the most prominent are 0.61 at 3.1 eV, 3.9 at 5.9 eV, 4.3 at 7.0 eV and 5.4 at 9.1 eV.", "The mean index rises by 0.0697 from 656 to 486 nm, for an Abbe number of 12.9, which doesn't count, since the crystal absorbs at or near those wavelengths.", "Sunlight (AM1.5G) offers 6.3 mA/cm² above the band gap of 2.49 eV, of which a film 500 nm thick on a mirror, with no reflection at its front, absorbs 3.5 by direct transitions. With only the radiative loss of a perfect absorber with that gap, a film's efficiency would be 7.1%."]}, "run_times": {"this_property": ["HSE06 single point with band energies (22 atoms, 75 k-points, bands at 6 k-points): 51 s on 16 vCPUs (Intel Xeon).", "r²SCAN single point with independent-particle optics (22 atoms, 75 k-points, 165 bands, k·p interpolation between the k-points): 97 s on 4 vCPUs (Intel Xeon).", "r²SCAN single point with independent-particle optics (22 atoms, 75 k-points, 1 k-point for the optics, 39 empty bands): 44 s on 4 vCPUs (Intel Xeon).", "Together these used 23 vCPU-minutes."]}}